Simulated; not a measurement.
{"formula": "Nb3CrB7", "space_group": "Cmcm", "property": "surface energy and work function", "of": {"face": "(1 0 0)", "termination": "Nb3CrB7, with Nb3CrB7 at 1.59 Å beneath it as cut"}, "method": {"name": "r²SCAN on a slab", "program": "dft", "known_error": "In our r²SCAN tests on four faces of Fe and Ni, work functions were 0.25 to 1.0 eV too low, and Fe's mean surface energy matched measurement; other magnets' are untested."}, "notes": ["The slab was started in the crystal's magnetic order, and no other was tried at the face.", "The surface stress is rough: in our test on one face of a metal, it went from 0.8 to 1.9 N/m with the mesh and the thickness.", "The moments are sizes, for each element's outermost atoms, however deep those lie. Each is within a sphere whose radius is about 0.4 of its atom's shortest bond, so a change in that bond at the face changes the value by that alone.", "The cut breaks 43.9 Nb–B (2.39 to 2.51 Å), 15.7 Cr–B (2.16 to 2.27 Å), 15.7 Nb–Nb (3.15 to 3.17 Å) and 3.1 B–B (1.81 Å) bonds per nm², for the two new faces together.", "The slab is bare and stoichiometric. A learned potential (PET-OMat) chose its cut and starting positions, from which r²SCAN relaxed it. A reconstruction may have been missed, and no other thickness was tried.", "The remaining notes are on the crystal's structure and ground state.", "r²SCAN puts the magnetic metals Cr, Fe and Co too low in energy beside many of their compounds, so one that has been made can seem unstable, most of all where that element is among its competing phases.", "r²SCAN can give a metal moments that are too large, or that the real one lacks, and can choose the wrong order."], "values": {"surface_energy_J_per_m2": 3.31, "work_function_eV": 4.85, "tensile_surface_stress_averaged_over_directions_N_per_m": 2.5, "outer_atoms_move_out_from_slab_middle_A": {"Nb": {"least": -0.22, "greatest": -0.11}, "Cr": 0.15, "B": {"least": -0.1, "greatest": 0.04}}, "moment_within_spheres_of_topmost_atoms_μB": {"Cr": 2.78}, "their_moment_within_spheres_in_the_crystal_μB": {"Cr": 1.08}}, "structure": {"cell": {"a": 3.175, "b": 14.369, "c": 8.883}, "sites": [["Nb", "4c", 0, 0.2481, 0.25], ["Nb", "8f", 0, 0.1071, 0.5528], ["Cr", "4c", 0, 0.0474, 0.25], ["B", "4c", 0, 0.4345, 0.25], ["B", "8f", 0, 0.2724, 0.5331], ["B", "8f", 0, 0.3668, 0.6512], ["B", "8f", 0, 0.4852, 0.593]], "relaxed_in": "r²SCAN", "starting_structure": "a calculated one from the Alexandria database", "slab": {"atoms": 154, "thickness_A": 11.1, "surface_cell": {"a": 8.88, "b": 14.37, "gamma": 90.0}}}, "ground_state": {"method": "r²SCAN", "program": "dft", "energy_above_hull_meV_per_atom": 1, "magnetic_order": "ferromagnetic"}, "run_times": {"this_property": ["The learned potential PET-OMat, first guess at the structure, which DFT may not use (22 atoms): 8 s on 4 vCPUs (AMD EPYC).", "The learned potential PET-OMat, screening and relaxations of candidate slabs, 5 runs: from 12 s (at most 96 atoms) to 3.0 min (at most 96 atoms, 9 faces) on 16 vCPUs, summing to 10 min.", "r²SCAN relaxation in a fixed cell, 3 runs (spin-polarised, cell with vacuum): from 51 s (44 atoms, 60 k-points, 5 steps) to 6.9 min (110 atoms, 15 k-points, 6 steps) on 16 vCPUs, summing to 12 min.", "r²SCAN single point, 6 runs (spin-polarised): from 68 s (44 atoms, 126 k-points, cell with vacuum) to 6.3 min (110 atoms, 40 k-points, cell with vacuum) on 16 vCPUs, summing to 20 min.", "Together these used 11 vCPU-hours.", "These runs were for 3 cuts of its faces together."]}}